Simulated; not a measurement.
{"formula": "MnNi4Pt5", "space_group": "Pmmm", "property": "orbital make-up of the electronic states", "method": {"name": "r²SCAN, with Löwdin's projections of the states", "program": "our DFT code", "known_error": "In our tests on 61 crystals, our DFT code and VASP agreed within 0.05 eV on a centre and 1 point on a share nine times in ten, but another choice of orbitals often changes a share by 10 to 60% of itself, and typically moves a centre by 0.1 eV, or by 0.3 for an early metal's d and 0.7 for a metal's p."}, "notes": ["Our DFT code projects the states on free atoms' orbitals, made orthogonal by Löwdin's method, and our own script averages over energy, so counts and shares are approximate.", "A shell's centre is the mean energy of the middle 80% of its filled states, over all its element's atoms, and its marks are the means around their 10% and 90% points. Its count includes its share of the bonds, so a formally empty shell has one too.", "Energies are from the Fermi level, and states are counted down to −12 eV. A shell may have gaps between its marks, so its centre is a mean and needn't be a level. Weight in a distant band can pull a mark far out, and the centre too.", "Densities of states are of both spins, and are converged to about 5%, except beside narrow peaks and in dips. Those at the Fermi level are averaged over about 0.1 eV, so beside a steep edge they take in its tail.", "The rest of the states lies in shells that aren't named, such as most elements' outer s, or in no orbital, as between the atoms. Most metals' empty p shells aren't projected on, so their neighbours' counts and shares take in part of that weight.", "These states are calculated without spin–orbit coupling, which would split Pt 5d.", "The remaining notes are on the crystal's structure and ground state.", "r²SCAN can give a metal moments that are too large, or that the real one lacks, and can choose the wrong order."], "caution": "The crystal's structure or ground state is in some doubt; see the notes after the results.", "values": {"filled_shells": {"Mn 3d": {"electrons_per_atom": 5.5, "centre_eV": -3.06, "lower_mark_eV": -5.4, "upper_mark_eV": -1.1}, "Ni 3d": {"electrons_per_atom": 8.7, "centre_eV": -2.03, "lower_mark_eV": -4.4, "upper_mark_eV": -0.5}, "Pt 5d": {"electrons_per_atom": 9.0, "centre_eV": -3.71, "lower_mark_eV": -5.9, "upper_mark_eV": -1.1}}, "states_at_the_fermi_level_per_eV_per_atom": 0.91, "mean_states_per_eV_per_atom_in_ranges_from_the_fermi_level": {"−1.5 to 0 eV": 1.47, "−0.3 to 0 eV": 1.01, "0 to 0.3 eV": 0.85, "0 to 1.5 eV": 0.58}, "shares_at_the_fermi_level_percent": {"Ni 3d": 56, "Pt 5d": 30, "Mn 3d": 4, "the rest": 11}, "states_at_the_fermi_level_per_eV_per_atom_of_its_element": {"Mn 3d": 0.33, "Ni 3d": 1.26, "Pt 5d": 0.54}}, "structure": {"cell": {"a": 2.75, "b": 3.571, "c": 13.681}, "sites": [["Mn", "1a", 0, 0, 0], ["Ni", "2q", 0, 0, 0.2072], ["Ni", "2q", 0, 0, 0.4023], ["Pt", "1h", 0.5, 0.5, 0.5], ["Pt", "2t", 0.5, 0.5, 0.1051], ["Pt", "2t", 0.5, 0.5, 0.303]], "relaxed_in": "r²SCAN", "starting_structure": "a calculated one from the Alexandria database"}, "ground_state": {"method": "r²SCAN", "program": "our DFT code", "energy_above_hull_meV_per_atom": 32, "magnetic_order": "ferrimagnetic", "kind_of_order_is_decided_in_this_method": false}, "notes_on_the_results": {"notes": ["Within 1.5 eV of the Fermi level the density of states, per eV and atom and averaged over about 0.1 eV, is highest (2.12) at −1.25 eV. Within 1.5 eV of the Fermi level it is lowest (0.29) at the upper end of that range.", "The remaining notes are on the crystal's structure and ground state.", "The magnetic order is undecided, since the lowest states are too close to rank with confidence."]}, "run_times": {"this_property": ["Our DFT code, r²SCAN single point with density of states (10 atoms, 390 k-points, 2,160-point k-mesh for the density of states, spin-polarised): 79 s on 16 vCPUs (AMD EPYC)."]}}